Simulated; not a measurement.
{"series": "on several surfaces: GaCl₃ monomer binds at X–H and loses Cl as HCl", "what_changes": "the surface", "about": "These values are gathered from the members' own records, and the series may have further members that aren't given here. A pair of members is compared in the methods that have both. The methods disagree on it if two put it in opposite orders, each by more than any stated margin, and it's otherwise too close to tell if one is within that margin. Signs are counted likewise. A percentage is null where the mean size is within the margin. Agreement between methods doesn't show that they're right.", "quantities": [{"quantity": "the barrier from the lowest earlier minimum on the surface to the saddle, in eV"}, {"quantity": "the largest rise on the whole way from the reactants to the products, any desorption included, in eV", "methods_and_checks": ["Plane-wave PAW DFT on slabs in the DFT code, with no zero-point terms. A learned potential proposed the structures, r²SCAN+rVV10 converged them, and any other method is a single point on those. This sort of step missed our check against measurements. Against 4 measured apparent activation energies, of silanes with silica's OH and of water with Al–CH₃, with zero-point terms added, r²SCAN+rVV10 was off by 0.27 eV on average (31% of their mean size), and too low in 2. On the same structures the error was 0.26 eV (30%) in HSE06-D3(BJ), 0.28 eV (33%) in rev-vdW-DF2, 0.48 eV (56%) in RPBE. Of 5 differences over 0.3 eV between those cases, r²SCAN+rVV10 had the right sign in 3, and was off by 0.45 eV (55%) on average. One reference was measured in supercritical CO₂, and one is our slope through two measured rates. No barrier of a metal precursor, or on a nitride, was checked. As a rough test of energies, one molecule's ligand exchanges in r²SCAN+rVV10 released this share of a whole cycle's measured heat, which includes the film's condensation: 72% for Al₂O₃. RPBE has no dispersion term, so can put a state that dispersion binds, as it does a large adsorbed molecule, far too high. The methods' agreement is therefore also counted without it."], "members": [{"member": "hydroxylated bixbyite In₂O₃(111), with 3.4 bridging OH per nm²", "note": "Other bonds changed too, so its value isn't this step's."}, {"member": "hydroxylated rutile SnO₂(110), with 4.7 terminal OH and 4.7 bridging OH per nm²", "note": "Its own record lists a doubt.", "r²SCAN+rVV10": 1.42, "HSE06-D3(BJ)": 1.46, "rev-vdW-DF2": 1.32, "RPBE": 1.04}, {"member": "hydroxylated wurtzite ZnO(0001), with 5.6 bridging OH per nm²", "note": "Its own record lists a doubt. Its barrier is out of a deeper well, in which a ligand has passed to the surface.", "r²SCAN+rVV10": 2.5, "HSE06-D3(BJ)": 2.59, "rev-vdW-DF2": 2.24, "RPBE": 1.79, "ωB97M-V": 2.49}], "agreement": {"margin": 0.03, "all methods but RPBE": {"on_each_member's_sign": {"agree": 2, "disagree": 0}, "on_each_pair's_order": {"agree": 1, "disagree": 0}}, "all methods": {"on_each_member's_sign": {"agree": 2, "disagree": 0}, "on_each_pair's_order": {"agree": 1, "disagree": 0}}, "HSE06-D3(BJ) against r²SCAN+rVV10": {"on_each_member's_sign": {"agree": 2, "disagree": 0}, "on_each_pair's_order": {"agree": 1, "disagree": 0}, "mean_difference": 0.065, "mean_absolute_difference_as_percent_of_the_mean_size": 3.3, "mean_absolute_difference_in_changes_between_members_as_percent_of_their_mean_size": 4.6}, "rev-vdW-DF2 against r²SCAN+rVV10": {"on_each_member's_sign": {"agree": 2, "disagree": 0}, "on_each_pair's_order": {"agree": 1, "disagree": 0}, "mean_difference": -0.18, "mean_absolute_difference_as_percent_of_the_mean_size": 9.2, "mean_absolute_difference_in_changes_between_members_as_percent_of_their_mean_size": 14.8}, "RPBE against r²SCAN+rVV10": {"on_each_member's_sign": {"agree": 2, "disagree": 0}, "on_each_pair's_order": {"agree": 1, "disagree": 0}, "mean_difference": -0.545, "mean_absolute_difference_as_percent_of_the_mean_size": 27.8, "mean_absolute_difference_in_changes_between_members_as_percent_of_their_mean_size": 30.6}}}, {"quantity": "the saddle's energy from the gas, in eV"}, {"quantity": "the adsorption energy, in eV", "methods_and_checks": ["Plane-wave PAW DFT on slabs in the DFT code, with no zero-point terms. A learned potential proposed the structures, r²SCAN+rVV10 converged them, and any other method is a single point on those. This sort of step missed our check against measurements. Against 4 measured apparent activation energies, of silanes with silica's OH and of water with Al–CH₃, with zero-point terms added, r²SCAN+rVV10 was off by 0.27 eV on average (31% of their mean size), and too low in 2. On the same structures the error was 0.26 eV (30%) in HSE06-D3(BJ), 0.28 eV (33%) in rev-vdW-DF2, 0.48 eV (56%) in RPBE. Of 5 differences over 0.3 eV between those cases, r²SCAN+rVV10 had the right sign in 3, and was off by 0.45 eV (55%) on average. One reference was measured in supercritical CO₂, and one is our slope through two measured rates. No barrier of a metal precursor, or on a nitride, was checked. As a rough test of energies, one molecule's ligand exchanges in r²SCAN+rVV10 released this share of a whole cycle's measured heat, which includes the film's condensation: 72% for Al₂O₃. RPBE has no dispersion term, so can put a state that dispersion binds, as it does a large adsorbed molecule, far too high. The methods' agreement is therefore also counted without it."], "members": [{"member": "hydroxylated bixbyite In₂O₃(111), with 3.4 bridging OH per nm²", "note": "Its own record lists a doubt.", "r²SCAN+rVV10": -2.73, "HSE06-D3(BJ)": -2.82, "rev-vdW-DF2": -2.28, "RPBE": -1.22, "ωB97M-V": -2.73}, {"member": "hydroxylated rutile SnO₂(110), with 4.7 terminal OH and 4.7 bridging OH per nm²", "note": "Its own record lists a doubt. In its adsorbed state a bond of the surface's own has already changed.", "r²SCAN+rVV10": -1.86, "HSE06-D3(BJ)": -1.98, "rev-vdW-DF2": -1.52, "RPBE": -0.45}, {"member": "hydroxylated wurtzite ZnO(0001), with 5.6 bridging OH per nm²", "note": "Its own record lists a doubt. In its adsorbed state a bond of the surface's own has already changed. Its barrier is out of a deeper well, in which a ligand has passed to the surface.", "r²SCAN+rVV10": -3.12, "HSE06-D3(BJ)": -3.25, "rev-vdW-DF2": -2.69, "RPBE": -1.64, "ωB97M-V": -3.05}], "agreement": {"margin": 0.03, "all methods but RPBE": {"on_each_member's_sign": {"agree": 3, "disagree": 0}, "on_each_pair's_order": {"agree": 3, "disagree": 0}}, "all methods": {"on_each_member's_sign": {"agree": 3, "disagree": 0}, "on_each_pair's_order": {"agree": 3, "disagree": 0}}, "HSE06-D3(BJ) against r²SCAN+rVV10": {"on_each_member's_sign": {"agree": 3, "disagree": 0}, "on_each_pair's_order": {"agree": 3, "disagree": 0}, "mean_difference": -0.113, "mean_absolute_difference_as_percent_of_the_mean_size": 4.4, "mean_absolute_difference_in_changes_between_members_as_percent_of_their_mean_size": 3.2}, "rev-vdW-DF2 against r²SCAN+rVV10": {"on_each_member's_sign": {"agree": 3, "disagree": 0}, "on_each_pair's_order": {"agree": 3, "disagree": 0}, "mean_difference": 0.407, "mean_absolute_difference_as_percent_of_the_mean_size": 15.8, "mean_absolute_difference_in_changes_between_members_as_percent_of_their_mean_size": 8.7}, "ωB97M-V against r²SCAN+rVV10": {"on_each_member's_sign": {"agree": 2, "disagree": 0}, "on_each_pair's_order": {"agree": 1, "disagree": 0}, "mean_difference": 0.035, "mean_absolute_difference_as_percent_of_the_mean_size": 1.2, "mean_absolute_difference_in_changes_between_members_as_percent_of_their_mean_size": 17.9}, "RPBE against r²SCAN+rVV10": {"on_each_member's_sign": {"agree": 3, "disagree": 0}, "on_each_pair's_order": {"agree": 3, "disagree": 0}, "mean_difference": 1.47, "mean_absolute_difference_as_percent_of_the_mean_size": 57.1, "mean_absolute_difference_in_changes_between_members_as_percent_of_their_mean_size": 7.9}}}, {"quantity": "the reaction energy, in eV", "methods_and_checks": ["Plane-wave PAW DFT on slabs in the DFT code, with no zero-point terms. A learned potential proposed the structures, r²SCAN+rVV10 converged them, and any other method is a single point on those. This sort of step missed our check against measurements. Against 4 measured apparent activation energies, of silanes with silica's OH and of water with Al–CH₃, with zero-point terms added, r²SCAN+rVV10 was off by 0.27 eV on average (31% of their mean size), and too low in 2. On the same structures the error was 0.26 eV (30%) in HSE06-D3(BJ), 0.28 eV (33%) in rev-vdW-DF2, 0.48 eV (56%) in RPBE. Of 5 differences over 0.3 eV between those cases, r²SCAN+rVV10 had the right sign in 3, and was off by 0.45 eV (55%) on average. One reference was measured in supercritical CO₂, and one is our slope through two measured rates. No barrier of a metal precursor, or on a nitride, was checked. As a rough test of energies, one molecule's ligand exchanges in r²SCAN+rVV10 released this share of a whole cycle's measured heat, which includes the film's condensation: 72% for Al₂O₃. RPBE has no dispersion term, so can put a state that dispersion binds, as it does a large adsorbed molecule, far too high. The methods' agreement is therefore also counted without it."], "members": [{"member": "hydroxylated bixbyite In₂O₃(111), with 3.4 bridging OH per nm²", "note": "Its own record lists a doubt.", "r²SCAN+rVV10": -1.12, "HSE06-D3(BJ)": -1.27, "rev-vdW-DF2": -0.89, "RPBE": -0.35, "ωB97M-V": -1.1}, {"member": "hydroxylated rutile SnO₂(110), with 4.7 terminal OH and 4.7 bridging OH per nm²", "note": "Its own record lists a doubt.", "r²SCAN+rVV10": -0.85, "HSE06-D3(BJ)": -0.89, "rev-vdW-DF2": -0.55, "RPBE": 0.11}, {"member": "hydroxylated wurtzite ZnO(0001), with 5.6 bridging OH per nm²", "note": "Its own record lists a doubt. Its barrier is out of a deeper well, in which a ligand has passed to the surface.", "r²SCAN+rVV10": -1.43, "HSE06-D3(BJ)": -1.54, "rev-vdW-DF2": -1.18, "RPBE": -0.64, "ωB97M-V": -1.4}], "agreement": {"margin": 0.03, "all methods but RPBE": {"on_each_member's_sign": {"agree": 3, "disagree": 0}, "on_each_pair's_order": {"agree": 3, "disagree": 0}}, "all methods": {"on_each_member's_sign": {"agree": 2, "disagree": 1}, "on_each_pair's_order": {"agree": 3, "disagree": 0}}, "HSE06-D3(BJ) against r²SCAN+rVV10": {"on_each_member's_sign": {"agree": 3, "disagree": 0}, "on_each_pair's_order": {"agree": 3, "disagree": 0}, "mean_difference": -0.1, "mean_absolute_difference_as_percent_of_the_mean_size": 8.8, "mean_absolute_difference_in_changes_between_members_as_percent_of_their_mean_size": 19.0}, "rev-vdW-DF2 against r²SCAN+rVV10": {"on_each_member's_sign": {"agree": 3, "disagree": 0}, "on_each_pair's_order": {"agree": 3, "disagree": 0}, "mean_difference": 0.26, "mean_absolute_difference_as_percent_of_the_mean_size": 22.9, "mean_absolute_difference_in_changes_between_members_as_percent_of_their_mean_size": 12.1}, "ωB97M-V against r²SCAN+rVV10": {"on_each_member's_sign": {"agree": 2, "disagree": 0}, "on_each_pair's_order": {"agree": 1, "disagree": 0}, "mean_difference": 0.025, "mean_absolute_difference_as_percent_of_the_mean_size": 2.0, "mean_absolute_difference_in_changes_between_members_as_percent_of_their_mean_size": 3.2}, "RPBE against r²SCAN+rVV10": {"on_each_member's_sign": {"agree": 2, "disagree": 1}, "on_each_pair's_order": {"agree": 3, "disagree": 0}, "mean_difference": 0.84, "mean_absolute_difference_as_percent_of_the_mean_size": 74.1, "mean_absolute_difference_in_changes_between_members_as_percent_of_their_mean_size": 32.8}}}]}